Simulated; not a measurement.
{"material": "amorphous Sb₂₉Ge₁₀Se₆₁", "family": "infrared chalcogenide glasses", "design": {"base": "Se", "second": "Sb", "second_percent": 29, "third": "Ge", "third_percent": 10, "fourth": null, "fourth_percent": 0}, "nominal_atomic_percent": {"Ge": 10.0, "Sb": 29.0, "Se": 61.0}, "method": "One cell of this glass, which learned potentials quenched from the melt and DFT then relaxed. One cell's values scatter about the glass's. The melts were cooled under a load, which was chosen to bring six trial glasses near their measured densities. So fast a quench leaves more disorder than a real glass has, and the composition may really crystallise or unmix. VASP then calculated the cells in r²SCAN+rVV10 at one k-point, without spin. A cell counts as relaxed if no force is over 0.15 eV/Å. A learned potential proposes how the ions follow a strain or a field, and directions in which it slides are pinned. That can leave one cell's modulus a fifth too high. The moduli are Voigt's averages, an upper bound. Neighbours are counted within 0.4 Å of the sum of their covalent radii but not across four-membered rings, and their means are over the atoms. The mean bond length averages each kind of bond's median. The formation energy is from the elements' crystals and molecules, whose runs had their own cutoff and k-meshes, with no correction. The electrons' responses are plain r²SCAN's. The spectrum is of independent electrons on a finer mesh, with the empty bands raised by HSE06's shift. Tauc's line is fitted where α is 100,000 to 400,000 per cm. The index is at 1550 nm, from that spectrum alone. The index leaves out the defects' absorption, below the Tauc gap or under 0.25 eV in r²SCAN. A nearly gapless cell's index can be a fifth from the others'.", "check_against_measurements": {"summary": "Against measurements on chalcogenide films and glasses, this method's mean error, and its root-mean-square error in a change, were: density 3% low and 4% (32 cases, and 1 with no value); Young's modulus 14% low and 20% (32 cases); index 7% high and 11% (18 cases); dielectric constant κ 4% high and 24% (8 cases, and 2 with no value); Tauc gap 22% low and 29% (27 cases). Over amorphous materials of all sorts, they were 1% high and 2% for 50 bond lengths, and 1% high and 13% for 53 coordination numbers. Between like materials the Tauc gap did no better than predicting no change. There were too few cases to judge dielectric constant κ. No formation energy or thermal conductivity was compared.", "properties": {"density": {"bar": "met", "least_change_taken_as_resolved": "10%"}, "Young's modulus": {"bar": "missed, with an error in a change of 20%, against a bar of 13% and 44% for predicting no change", "least_change_taken_as_resolved": "22%"}, "refractive index": {"bar": "missed, with an error in a change of 11%, against a bar of 3.5% and 22% for predicting no change", "least_change_taken_as_resolved": "13%"}, "mean bond length": {"bar": "missed, with an error in a change of 2.7% among films, against a bar of 2% and 22% for predicting no change", "least_change_taken_as_resolved": "4%"}, "mean coordination number": {"bar": "missed, with an error in a change of 13% (15% among films), against a bar of 10% and 69% for predicting no change", "least_change_taken_as_resolved": "17%"}}, "failed": {"Tauc gap, between like materials": "an error in a change of 29%, against a bar of 9% and 24% for predicting no change"}}, "atoms_in_the_cell": {"Ge": 10, "Sb": 30, "Se": 62}, "density_g_per_cm3": 4.91, "youngs_modulus_gpa": 20.3, "mean_coordination": 2.667, "mean_bond_length_angstrom": 2.576, "formation_energy_ev_per_atom": -0.2, "bulk_modulus_gpa": 15.411, "shear_modulus_gpa": 7.927, "failures": [], "structure_from_the_learned_potential": {"cubic_cell_side_angstrom": 14.6, "positions_angstrom": {"Ge": [[4.808, 2.265, 0.651], [0.02, 2.36, 5.344], [12.567, 13.726, 5.987], [13.305, 3.061, 2.053], [7.117, 8.303, 7.458], [7.28, 2.507, 7.051], [12.638, 10.688, 3.912], [6.608, 0.836, 3.643], [3.159, 10.613, 7.35], [14.129, 4.416, 8.175]], "Sb": [[11.111, 8.635, 6.076], [4.834, 8.927, 1.287], [3.743, 1.377, 12.148], [8.01, 12.07, 11.592], [14.569, 6.059, 14.102], [11.313, 1.361, 13.099], [0.488, 2.601, 11.011], [7.351, 8.661, 13.588], [6.969, 11.039, 5.465], [10.821, 6.696, 13.062], [8.343, 5.564, 5.424], [9.882, 3.248, 9.59], [6.211, 12.64, 0.915], [2.326, 8.712, 10.61], [10.079, 0.967, 2.567], [10.99, 10.039, 9.269], [13.512, 7.538, 10.447], [10.144, 7.763, 2.107], [1.431, 7.732, 2.963], [2.671, 6.814, 8.373], [12.31, 11.483, 14.267], [1.669, 13.081, 10.257], [6.551, 5.11, 9.427], [2.268, 14.055, 6.497], [7.919, 4.758, 0.501], [2.285, 3.995, 3.056], [1.727, 10.776, 0.733], [10.013, 13.947, 8.275], [3.781, 5.487, 12.746], [0.522, 14.072, 14.029]], "Se": [[12.928, 4.107, 10.235], [1.314, 5.699, 11.842], [7.691, 6.837, 2.067], [2.202, 3.225, 5.564], [10.9, 7.547, 10.169], [12.242, 12.535, 8.009], [10.316, 10.563, 4.502], [6.624, 10.481, 2.354], [10.594, 11.901, 11.196], [5.742, 4.332, 7.029], [12.928, 3.796, 6.191], [14.581, 1.357, 3.153], [7.355, 9.602, 11.175], [13.209, 9.906, 1.744], [1.11, 11.816, 7.071], [3.884, 10.633, 9.602], [0.027, 11.682, 13.002], [1.465, 3.128, 8.642], [13.296, 2.812, 14.26], [4.536, 11.935, 5.907], [6.557, 8.475, 5.162], [2.833, 8.493, 6.409], [10.456, 0.132, 5.76], [6.035, 1.264, 13.471], [3.238, 0.01, 8.84], [8.874, 6.714, 7.702], [13.551, 10.021, 9.703], [3.079, 13.443, 12.478], [13.478, 12.888, 3.986], [1.727, 13.186, 1.597], [5.383, 4.489, 1.223], [7.604, 1.807, 9.293], [8.038, 2.597, 3.057], [3.351, 6.244, 3.826], [14.465, 5.046, 2.8], [7.807, 13.52, 2.938], [14.362, 0.569, 6.96], [4.171, 10.764, 14.162], [5.528, 7.512, 9.027], [2.602, 2.349, 14.307], [12.582, 13.876, 0.541], [9.916, 8.971, 13.973], [13.173, 8.135, 13.24], [3.008, 9.874, 3.056], [13.584, 9.116, 5.4], [1.996, 7.411, 0.404], [4.325, 4.234, 10.496], [4.458, 0.948, 2.636], [14.504, 6.733, 7.818], [11.295, 3.246, 3.207], [7.614, 6.166, 12.804], [9.346, 1.433, 0.126], [8.397, 12.011, 14.166], [9.802, 3.354, 12.191], [9.395, 3.323, 6.299], [6.347, 0.571, 6.015], [10.795, 6.442, 4.553], [7.744, 10.534, 7.969], [4.34, 7.897, 12.074], [11.133, 5.712, 0.9], [11.416, 1.172, 9.4], [14.25, 0.149, 10.781]]}}, "structure_relaxed_by_dft": {"cubic_cell_side_angstrom": 14.639, "positions_angstrom": {"Ge": [[5.122, 1.878, 0.513], [14.583, 2.403, 5.4], [12.476, 13.805, 6.025], [13.292, 3.175, 2.075], [6.983, 8.296, 7.592], [7.31, 2.571, 7.146], [12.522, 10.727, 3.899], [6.72, 0.842, 3.726], [3.05, 10.583, 7.305], [13.996, 4.409, 8.299]], "Sb": [[11.121, 8.636, 6.178], [4.978, 8.958, 1.338], [3.609, 1.384, 11.76], [7.9, 12.163, 11.875], [14.555, 6.346, 14.063], [11.559, 1.405, 13.181], [0.83, 2.426, 11.232], [7.16, 8.381, 13.561], [6.894, 11.01, 5.505], [10.968, 6.923, 12.845], [8.381, 5.712, 5.425], [10.133, 3.482, 9.642], [6.161, 12.782, 1.065], [2.043, 8.428, 10.735], [10.222, 0.981, 2.614], [10.79, 10.204, 9.373], [13.794, 7.776, 10.253], [10.033, 8.039, 1.847], [1.574, 7.698, 3.053], [2.552, 6.725, 8.395], [12.429, 11.615, 14.294], [1.522, 12.904, 10.106], [6.521, 5.092, 9.555], [2.201, 14.003, 6.358], [8.489, 4.718, 0.385], [2.194, 3.92, 3.01], [1.851, 10.916, 0.83], [9.992, 14.22, 8.4], [3.852, 5.375, 13.073], [0.736, 14.119, 13.938]], "Se": [[12.689, 4.455, 10.242], [1.365, 5.82, 11.913], [7.746, 6.709, 1.921], [2.115, 3.311, 5.571], [10.4, 7.898, 10.365], [12.223, 12.748, 8.098], [10.264, 10.606, 4.646], [6.8, 10.336, 2.471], [10.489, 12.038, 11.307], [5.671, 4.309, 7.191], [12.851, 3.755, 6.257], [14.466, 1.415, 3.215], [7.024, 9.792, 11.377], [13.124, 9.964, 1.733], [1.005, 11.757, 6.827], [3.513, 10.596, 9.592], [0.192, 11.65, 13.111], [1.329, 3.135, 8.752], [13.466, 2.924, 14.364], [4.422, 11.905, 5.834], [6.491, 8.448, 5.262], [2.894, 8.396, 6.435], [10.396, 0.2, 5.789], [6.313, 0.336, 13.924], [3.13, 14.455, 8.724], [8.815, 6.777, 7.791], [13.425, 10.204, 9.529], [3.005, 13.43, 12.236], [13.351, 12.933, 4.005], [2.031, 13.378, 1.514], [5.822, 4.167, 0.581], [7.719, 1.824, 9.32], [8.166, 2.554, 3.054], [3.542, 6.093, 3.56], [14.487, 5.117, 2.817], [7.854, 13.525, 3.067], [14.374, 0.541, 6.919], [4.202, 10.785, 14.226], [5.44, 7.492, 9.216], [2.918, 2.142, 14.179], [12.827, 13.958, 0.57], [9.897, 9.052, 13.908], [13.358, 8.405, 12.977], [3.147, 9.816, 3.148], [13.534, 9.082, 5.263], [1.93, 7.621, 0.438], [4.276, 4.288, 10.687], [4.566, 1.122, 2.75], [14.562, 6.648, 7.625], [11.228, 3.396, 3.112], [8.11, 6.065, 12.713], [9.555, 1.34, 0.12], [8.291, 11.906, 14.421], [9.892, 3.269, 12.242], [9.366, 3.439, 6.312], [6.424, 0.607, 6.084], [10.749, 6.56, 4.609], [7.478, 10.542, 8.074], [4.65, 7.704, 12.52], [11.312, 6.048, 0.882], [11.558, 1.354, 9.366], [14.358, 0.112, 10.952]]}}, "run_times": ["melt and quench on a learned NEP in LAMMPS, and an anneal on PET-MAD-S 1.6, 6 runs (98 to 102 atoms): 1,180 to 1,716 s each on 4 vCPUs (AMD EPYC).", "r²SCAN+rVV10 relaxation in VASP, 6 runs (98 to 102 atoms): 371 to 2,565 s each on 16 vCPUs (AMD EPYC, Intel Xeon).", "r²SCAN response to a field in VASP, 4 runs (98 to 102 atoms): 901 to 5,350 s each on 16 vCPUs (AMD EPYC, Intel Xeon).", "r²SCAN+rVV10 force constants in VASP, 4 runs (98 to 102 atoms): 383 to 601 s each on 16 vCPUs (AMD EPYC, Intel Xeon).", "r²SCAN+rVV10 elastic constants in VASP, 6 runs (98 to 102 atoms): 641 to 1,210 s each on 16 vCPUs (AMD EPYC).", "HSE06 levels in VASP, 4 runs (98 to 102 atoms): 155 to 247 s each on 16 vCPUs (AMD EPYC, Intel Xeon).", "r²SCAN optical spectrum in VASP, 4 runs (98 to 102 atoms): 377 to 747 s each on 16 vCPUs (AMD EPYC, Intel Xeon)."]}